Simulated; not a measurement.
{"formula": "Zn2SnSiAs4", "space_group": "I-4", "property": "lattice thermal conductivity", "of": {"temperature_K": 300}, "method": {"name": "the phonons' Boltzmann equation with three-phonon, four-phonon and isotope scattering, and wave-like tunnelling between branches, on forces from r²SCAN", "program": "The DFT code, phono3py 4.13 and FourPhonon 1.3, with our own scripts for the force constants", "known_error": "In our test of r²SCAN near 300 K on 44 crystals that are bonded in three dimensions, it lay typically 13% above single crystals' measured values and 50% above polycrystals', and one in ten was off by a factor of 2."}, "notes": ["Sn and Si are ordered here on sites with like surroundings, over which a real sample may mix them at random. The conductivity is the ordered model's. Scattering by disorder is left out, so the disordered alloy's may be several times lower, above all where it mixes unlike masses.", "The conductivity is a mean over directions, for the perfect lattice as it is at 0 K, whether or not that survives to this temperature.", "The force constants were fitted to the forces in 178 randomly displaced supercells, with Born charges found by perturbation theory with r²SCAN.", "The strongest bonds set the cubic forces' share, which says little of a loosely held atom.", "The carriers' medians are weighted by the heat that each mode carries, and that of the free path needn't be the product of the other two. These medians follow whichever modes still carry the heat, so more scattering can raise them.", "Branches are counted from the lowest at each wavevector.", "The phonons' mesh has 1,210 wavevectors, and a listed mode's share of the heat is that of all its equivalent wavevectors together. The modes nearest Γ also stand for the longer waves that the mesh misses, so their shares, and those of the lowest frequencies, depend on the mesh.", "Tunnelling between branches is in the conductivity, and is left out of the shares of the heat and of the medians.", "The grains' walls are taken to scatter every phonon. The values by axis within one grain have the bulk crystal's tunnelling.", "An element's sites are numbered in the order in which the structure lists them.", "Wavevectors q are in the reciprocal axes of the conventional cell.", "The values leave out spin–orbit coupling."], "values": {"conductivity_W_per_m_K": 15, "conductivity_by_axis_W_per_m_K": {"a": 15, "b": 15, "c": 15}, "isotopically_pure_conductivity_W_per_m_K": 15, "conductivity_in_100_nm_grains_W_per_m_K": 5.9, "conductivity_by_axis_within_one_100_nm_grain_W_per_m_K": {"a": 6.3, "b": 6.3, "c": 5.2}, "frequency_below_which_heat_is_carried_in_100_nm_grains_cm-1": {"50%": 62, "90%": 139}, "percent_of_heat_by_the_lowest_three_branches_in_100_nm_grains": 60, "lattice_thermal_diffusivity_mm2_per_s": 9.1, "isochoric_heat_capacity_MJ_per_m3_K": 1.64, "heat_carriers": {"median_free_path_nm": 210, "median_speed_km_per_s": 2.4, "median_lifetime_ps": 73, "percent_of_heat_capacity_that_carries_half_the_heat": 0.85}, "frequency_below_which_heat_is_carried_cm-1": {"50%": 44, "90%": 95}, "percent_of_heat_by_frequency_cm-1": {"0 to 20": 12, "20 to 40": 34, "40 to 60": 28, "60 to 80": 11, "80 to 100": 7, "100 to 120": 3, "120 to 140": 2, "over 140": 4}, "percent_of_heat_by_branch": {"1": 32, "2": 25, "3": 25, "4": 2, "5": 2, "6": 3, "7 to 24": 11}, "modes_that_carry_the_most_heat": [{"branch": 3, "at": "q = (1/11, 0, 0)", "equivalent_wavevectors": 4, "frequency_cm-1": 24, "speed_km_per_s": 4.5, "lifetime_ps": 260, "percent_of_heat": 4.7}, {"branch": 3, "at": "q = (1/11, 0, 1/5)", "equivalent_wavevectors": 8, "frequency_cm-1": 39, "speed_km_per_s": 4.7, "lifetime_ps": 130, "percent_of_heat": 4.6}, {"branch": 1, "at": "q = (1/11, 0, 1/5)", "equivalent_wavevectors": 8, "frequency_cm-1": 18, "speed_km_per_s": 2.2, "lifetime_ps": 440, "percent_of_heat": 3.5}, {"branch": 3, "at": "q = (0, 0, 1/5)", "equivalent_wavevectors": 2, "frequency_cm-1": 27, "speed_km_per_s": 4.5, "lifetime_ps": 280, "percent_of_heat": 2.8}, {"branch": 1, "at": "q = (1/11, 1/11, 0)", "equivalent_wavevectors": 4, "frequency_cm-1": 17, "speed_km_per_s": 2.2, "lifetime_ps": 590, "percent_of_heat": 2.2}, {"branch": 2, "at": "q = (1/11, 0, 0)", "equivalent_wavevectors": 4, "frequency_cm-1": 16, "speed_km_per_s": 3.0, "lifetime_ps": 270, "percent_of_heat": 2.1}, {"branch": 1, "at": "q = (1/11, 0, 0)", "equivalent_wavevectors": 4, "frequency_cm-1": 16, "speed_km_per_s": 3.0, "lifetime_ps": 260, "percent_of_heat": 2.0}, {"branch": 3, "at": "q = (1/11, 1/11, 1/5)", "equivalent_wavevectors": 8, "frequency_cm-1": 49, "speed_km_per_s": 4.9, "lifetime_ps": 54, "percent_of_heat": 1.9}], "heat_capacity_weighted_anharmonic_linewidth_percent_of_frequency": 0.63, "cubic_forces_at_classical_thermal_displacements_percent_of_harmonic": 17, "four_phonon_percent_of_heat_carrying_phonons_scattering": 9, "tunnelling_percent_of_conductivity": 1}, "structure": {"cell": {"a": 5.733, "c": 11.356}, "sites": [["Zn", "2a", 0, 0, 0], ["Zn", "2c", 0, 0.5, 0.25], ["Sn", "2b", 0, 0, 0.5], ["Si", "2d", 0, 0.5, 0.75], ["As", "8g", 0.2297, 0.2454, 0.8672]], "relaxed_in": "r²SCAN", "starting_structure": "a calculated one from the Open Quantum Materials Database"}, "ground_state": {"method": "r²SCAN", "program": "dft", "energy_above_hull_meV_per_atom": 7, "magnetic_order": "none"}, "notes_on_the_results": {"notes": ["The conductivity would be 11% higher without four-phonon scattering, and 1% lower in the relaxation-time approximation.", "Our own correction for the longest sound waves, which phono3py's mesh samples poorly, gives 13% of the conductivity.", "By the fitted force constants, the lowest optical mode at Γ is 73 cm⁻¹, moving the atoms mostly perpendicular to c, with 42% of its kinetic energy on As, 41% on Zn (29% on Zn2 and 12% on Zn1) and 15% on Sn; and the lowest mode of the waves that double the cell, at q = (1/2, 1/2, 0), is 53 cm⁻¹, moving the atoms mostly perpendicular to c, with 40% of its kinetic energy on As, 36% on Sn and 24% on Zn (23% on Zn1).", "A separate calculation of its harmonic spectrum, by frozen waves, found no imaginary mode at its own wavevectors.", "The remaining notes are on the crystal's structure and ground state.", "At its size, the gap in r²SCAN is typically 20 to 40% too narrow, by our tests, and can be under half the real one."]}, "run_times": {"this_property": ["Drawing of randomly displaced supercells: 2 s on 4 vCPUs (AMD EPYC).", "r²SCAN single point, 100 runs: from 8 s (32 atoms, 12 k-points) to 25 s (40 atoms, 16 k-points) on 16 vCPUs (AMD EPYC), summing to 21 min.", "r²SCAN single point, 82 runs: from 12 s (24 atoms, 9 k-points) to 33 s (24 atoms, 18 k-points) on 4 vCPUs (AMD EPYC), summing to 29 min.", "r²SCAN DFPT permittivity and Born charges with their ground state (8 atoms, 128 k-points, further k-points of its own for the field's response): 65 s on 16 vCPUs (AMD EPYC).", "phono3py and FourPhonon, phonon Boltzmann transport with three-phonon scattering and randomly sampled four-phonon processes, after a fit of force constants to given forces (8 atoms, 1,210 three-phonon q-points): 4.3 min on 16 vCPUs (AMD EPYC).", "Together these used 8.9 vCPU-hours."]}}